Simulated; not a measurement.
{"formula": "Sr3Ir4Ga2", "space_group": "C2/m", "property": "optical response and colour of a metal", "method": {"name": "r²SCAN", "program": "dft", "known_error": "In our tests on 21 metals, its reflectance near 633 nm missed the measured one by 4 percentage points in the median, but by 19 to 28 in copper, TiN and AuAl₂, and in an earlier test by 38 in VN."}, "notes": ["The spectrum is that of independent particles, without local fields or spin–orbit coupling. The free electrons' damping isn't calculated, but taken as 0.1 eV. The transitions between bands are smeared by 0.1 eV, and their lifetimes, which would smooth peaks and dips, are left out.", "A reflectance is a flat surface's at normal incidence, and the colour is that of its mirror reflection in daylight. They and ε are means over polarisations. The film is free-standing and has that mean ε, and the sunlight is AM1.5G. The sphere is far smaller than the wavelength, and a value for a range is a mean over photon energy.", "The lowest plasmon is taken as the first energy at which ε₁ rises through zero with an ε₂ under 2, or under 5 if that zero is sharp. The strongest peak of energy loss can lie far higher. Over 8 eV ε₁ often grazes zero, so the plasmon can be many eV wide, and another zero could have counted. Its energy hasn't been tested against measurement."], "structure": {"cell": {"a": 11.288, "b": 4.283, "c": 8.642, "beta": 101.94}, "sites": [["Sr", "2a", 0, 0, 0], ["Sr", "4i", 0.3685, 0, 0.627], ["Ir", "4i", 0.0779, 0, 0.6279], ["Ir", "4i", 0.2455, 0, 0.9262], ["Ga", "4i", 0.3386, 0, 0.2328]], "relaxed_in": "r²SCAN", "starting_structure": "a calculated one from the Alexandria database"}, "values": {"unscreened_plasma_energy_of_free_electrons_eV": 2.27, "least_unscreened_plasma_energy_over_polarisations_eV": 1.3, "polarisation_of_plasmon_and_onset": "in the direction in which the crystal conducts best", "lowest_plasmon_eV": 11.92, "interband_onset_eV": null, "reflectance_percent": {"450 nm": 45, "550 nm": 43, "633 nm": 46, "650 nm": 46}, "permittivity_at_633_nm": {"ε1": 3.3, "ε2": 15}, "interband_ε2": {"0.5 eV": 45, "0.75 eV": 35, "1 eV": 26, "1.25 eV": 15, "1.5 eV": 14, "2 eV": 14, "3 eV": 12, "5 eV": 5.5}, "colour_CIELAB": {"L*": 72, "a*": 2, "b*": -2, "C*": 2}, "sunlight_absorbed_by_an_opaque_piece_percent": 52, "daylight_through_a_10_nm_film_percent": 31, "width_of_hyperbolic_range_eV": 0.0, "absorption_of_a_small_sphere_in_water_um2_per_um3": {"400 to 700 nm": 14, "700 to 1350 nm": 5.8}, "mean_interband_ε2_from_800_to_2500_nm": 25}, "ground_state": {"method": "r²SCAN", "program": "dft", "energy_above_hull_meV_per_atom": 58, "magnetic_order": "none"}, "notes_on_the_results": {"notes": ["The free electrons' plasma energy is 2.27 eV (2.8 along b, 2.4 at 46° from a and 1.3 at 34° from c). The plasmon is given for light polarised in the direction in which the crystal conducts best. That polarisation's ε₁ first rises through zero at 0.71 eV, but with an ε₂ of 40 that is too damped to count as a plasmon. The lowest zero that is sharp, or has little loss, is the plasmon at 11.92 eV.", "For light polarised in the direction in which the crystal conducts best, the ε₂ of the transitions between bands is already over 1 at 0.3 eV, the lowest energy that is looked at, so no onset is given. A clear window, in which it stays under 1 just above the plasmon, is looked for only where the plasmon lies under 5 eV.", "At 633 nm, by axis, ε is −0.63 + 21i along b, 1.3 + 17i at 42° from c and 9.2 + 7.8i at 30° from a. Depending on the polarisation, the reflectance runs from 33 to 55%, a contrast of 22 points.", "The absorption of a small sphere of it in water has no strong, clear peak between 0.5 and 5 eV, but rises to 84 μm² per μm³ by 5 eV. The sphere's plasmon needs ε₁ near −3.5 and a small ε₂.", "From 2.52 eV to 8 eV, the highest that is looked at, ε₁ is negative for one polarisation and positive for another, and that is the widest of several such stretches. But to count as hyperbolic it has to be larger in size than ε₂ in both, and no such range is 0.05 eV wide. Within that stretch it comes nearest at 3.70 eV, where ε is −4.3 + 10i at 33° from c and 4.7 + 11i at 21° from a."]}, "run_times": {"this_property": ["r²SCAN single point with independent-particle optics (9 atoms, 300 k-points, 156 bands, k·p interpolation between the k-points): 3.4 min on 4 vCPUs (AMD EPYC)."]}}